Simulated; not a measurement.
{"formula": "C12H19NOZn", "space_group": "P-1", "property": "orbital make-up of the electronic states", "method": {"name": "r²SCAN+rVV10, with Löwdin's projections of the states", "program": "our DFT code", "known_error": "In our tests on 61 crystals, our DFT code and VASP agreed within 0.05 eV on a centre and 1 point on a share nine times in ten, but another choice of orbitals often changes a share by 10 to 60% of itself, and typically moves a centre by 0.1 eV, or by 0.3 for an early metal's d and 0.7 for a metal's p."}, "notes": ["Our DFT code projects the states on free atoms' orbitals, made orthogonal by Löwdin's method, and our own script averages over energy, so counts and shares are approximate.", "A shell's centre is the mean energy of the middle 80% of its filled states, over all its element's atoms, and its marks are the means around their 10% and 90% points. Its count includes its share of the bonds, so a formally empty shell has one too.", "In our tests against measurement (in arXiv:1505.05245 and arXiv:2007.11150), r²SCAN put the d states of Zn and Cd 1.6 to 3.2 eV too high.", "Energies are from the valence-band top, and states are counted down to −12 eV, or −17 for Zn 3d. A shell may have gaps between its marks, so its centre is a mean and needn't be a level. Weight in a distant band can pull a mark far out, and the centre too.", "The shares of the highest filled and the lowest empty state are means over any states that are degenerate with them. Those within 0.3 eV can differ, since a flatter band nearby can outweigh that state.", "The rest of the states lies in shells that aren't named, such as most elements' outer s, or in no orbital, as between the atoms. Most metals' empty p shells aren't projected on, so their neighbours' counts and shares take in part of that weight.", "The remaining notes are on the crystal's structure and ground state.", "In a crystal of molecules, the gap in r²SCAN+rVV10 was typically 35 to 45% narrower than by G₀W₀ in our tests."], "caution": "Some of these results are doubtful; see the notes after them.", "structure": {"cell": {"a": 8.887, "b": 8.949, "c": 9.297, "alpha": 96.12, "beta": 114.89, "gamma": 114.07}, "sites": [["N", "2i", 0.1796, 0.4323, 0.2183], ["H", "2i", 0.0086, 0.2752, 0.7471], ["H", "2i", 0.0647, 0.1524, 0.3131], ["H", "2i", 0.1127, 0.788, 0.7492], ["H", "2i", 0.1303, 0.9288, 0.1218], ["H", "2i", 0.1352, 0.0049, 0.4293], ["H", "2i", 0.1543, 0.9761, 0.883], ["H", "2i", 0.1694, 0.2489, 0.6221], ["H", "2i", 0.1752, 0.5381, 0.6559], ["H", "2i", 0.19, 0.6915, 0.5546], ["H", "2i", 0.2547, 0.5839, 0.9254], ["H", "2i", 0.2938, 0.9636, 0.5894], ["H", "2i", 0.299, 0.1925, 0.79], ["H", "2i", 0.3414, 0.0213, 0.4302], ["H", "2i", 0.3409, 0.7672, 0.3352], ["H", "2i", 0.3965, 0.4105, 0.7931], ["H", "2i", 0.4048, 0.8113, 0.1819], ["H", "2i", 0.4268, 0.8451, 0.8711], ["H", "2i", 0.4512, 0.1263, 0.2409], ["H", "2i", 0.4625, 0.2783, 0.136], ["Zn", "2i", 0.3347, 0.52, 0.4847], ["C", "2i", 0.0197, 0.7946, 0.0477], ["C", "2i", 0.042, 0.2667, 0.1221], ["C", "2i", 0.0463, 0.8443, 0.7957], ["C", "2i", 0.0579, 0.3189, 0.88], ["C", "2i", 0.1946, 0.4906, 0.9786], ["C", "2i", 0.2523, 0.5442, 0.148], ["C", "2i", 0.2719, 0.6344, 0.6264], ["C", "2i", 0.2859, 0.0448, 0.5098], ["C", "2i", 0.3124, 0.2747, 0.7121], ["C", "2i", 0.3936, 0.7281, 0.2592], ["C", "2i", 0.4035, 0.2377, 0.6163], ["C", "2i", 0.4537, 0.7753, 0.7882], ["O", "2i", 0.4152, 0.3414, 0.5132]], "relaxed_in": "r²SCAN+rVV10", "starting_structure": "a measured one from the Crystallography Open Database"}, "values": {"filled_shells": {"N 2p": {"electrons_per_atom": 3.7, "centre_eV": -5.27, "lower_mark_eV": -10.7, "upper_mark_eV": -2.1}, "H 1s": {"electrons_per_atom": 0.7, "centre_eV": -5.59, "lower_mark_eV": -9.6, "upper_mark_eV": -3.2}, "Zn 3d": {"electrons_per_atom": 9.9, "centre_eV": -4.85, "lower_mark_eV": -5.8, "upper_mark_eV": -3.3}, "C 2p": {"electrons_per_atom": 2.9, "centre_eV": -5.29, "lower_mark_eV": -8.9, "upper_mark_eV": -2.2}, "O 2p": {"electrons_per_atom": 5.0, "centre_eV": -3.15, "lower_mark_eV": -7.8, "upper_mark_eV": -0.8}}, "shares_within_0.3_eV_of_the_valence_band_top_percent": {"C 2p": 51, "O 2p": 21, "Zn 3d": 7, "H 1s": 6, "N 2p": 2, "the rest": 12}, "shares_within_0.3_eV_of_the_conduction_band_bottom_percent": {"C 2p": 67, "N 2p": 23, "H 1s": 4, "O 2p": 1, "the rest": 6}, "shares_of_the_highest_filled_state_percent": {"C 2p": 52, "O 2p": 21, "Zn 3d": 7, "H 1s": 6, "N 2p": 2, "the rest": 12}, "shares_of_the_lowest_empty_state_percent": {"C 2p": 67, "N 2p": 22, "H 1s": 4, "the rest": 6}}, "ground_state": {"method": "r²SCAN+rVV10", "program": "our DFT code", "energy_above_hull_meV_per_atom": 121, "magnetic_order": "none"}, "notes_on_the_results": {"notes": ["What a shell has below the lowest energy that is counted, as in the 2s bands of N, O and F, is left out, so its count can be short. That limit may run through a band here, so the marks and centres of N 2p may depend on it.", "The remaining notes are on the crystal's structure and ground state.", "Its volume ends 7% smaller than in the measured structure from which it began. The calculation leaves out thermal and zero-point expansion.", "The crystal's relaxation began in space group P1 with 68 atoms in the primitive cell, and ended within 0.03 Å of the higher symmetry of space group P-1."]}, "run_times": {"this_property": ["Our DFT code, r²SCAN+rVV10 single point with density of states (68 atoms, 4×4×4 k-mesh, 448-point k-mesh for the density of states): 5.6 min on 16 vCPUs (AMD EPYC)."]}}